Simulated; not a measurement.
{"formula": "LiTl2CdCl5", "space_group": "Cmc2_1", "property": "relaxed structure and formation energy", "method": {"name": "r²SCAN+rVV10", "program": "our DFT code"}, "notes": ["A learned potential took the relaxation's first steps, and DFT finished it. No distortion of lower symmetry was looked for, except any that an order of spins or orbitals brings, so the crystal may be unstable against one.", "The values with spin–orbit coupling rest on a further run, with no atom moved. All the others leave it out. In our tests on six compounds, our DFT code and VASP differed by 0.01 eV per atom on average in the coupling's effect on the formation energy.", "The hull is built from a list of measured and predicted phases of these elements, in the same method. Most of those were relaxed by a learned potential and then loosely by DFT, which in a few left the potential's cell as it was.", "Without spin–orbit coupling, which lowers free atoms of Tl, Pb, Bi and Po, the cohesive energy is too high.", "A label such as Tl1 counts that element's sites, in the structure's order.", "The formation energy is relative to bcc Li, hcp Tl, hcp Cd and Cl₂ molecules.", "Our list of phases has no other structure of this formula, so none was compared.", "Without spin–orbit coupling, the gap in r²SCAN+rVV10 of a halide of Tl or Pb is typically about 10% too narrow."], "values": {"formation_energy_eV_per_atom": -1.488, "energy_above_hull_meV_per_atom": 21, "cohesive_energy_eV_per_atom": 3.07, "band_gap_eV": 3.2, "gap_is_direct": false, "least_direct_gap_eV": 3.21, "density_g_per_cm3": 5.03, "volume_Å3_per_atom": 25.9, "magnetic_order": "none", "formation_energy_with_spin_orbit_eV_per_atom": -1.447, "band_gap_with_spin_orbit_eV": 3.1, "least_direct_gap_with_spin_orbit_eV": 3.13, "dimensions_of_bonding": 3, "is_polar": true, "nearest_neighbours_Å": {"Li–Cl": 2.29, "Cd–Cl": 2.57, "Tl–Cl": 3.05}, "neighbours": {"Li": "4 Cl (1 at 2.29, 2 at 2.35 and 1 at 2.48 Å) [LiCl₄, with angles of 98, 116 and 119°]", "Tl1": "7 Cl at 3.05 to 3.40 Å [1 more Cl at 3.72 Å]", "Tl2": "8 Cl at 3.10 to 3.60 Å", "Cd": "6 Cl at 2.57 to 2.70 Å [CdCl₆ octahedron, angles 83 to 98°]", "Cl1": "1 Li at 2.29 Å and 4 Tl (2 at 3.05 and 2 at 3.10 Å)", "Cl2": "1 Cd at 2.57 Å and 4 Tl at 3.20 Å", "Cl3": "1 Li at 2.48 Å, 2 Cd at 2.70 Å and 3 Tl (1 at 3.40 and 2 at 3.60 Å)", "Cl4": "2 Cd at 2.65 Å (98° apart) and 3 Tl (1 at 3.23 and 2 at 3.25 Å)", "Cl5": "2 Li at 2.35 Å (116° apart), 1 Cd at 2.67 Å and 1 Tl at 3.47 Å"}, "shortest_distances_of_other_pairs_Å": {"Li–Cd": 3.5}, "lowest_mixture_of_other_formulas": [{"formula": "TlCdCl3", "space_group": "Pnma", "share_of_atoms": 0.556, "formation_energy_eV_per_atom": -1.38, "structure_is_from": "the Materials Project"}, {"formula": "LiCl", "space_group": "Fm-3m", "share_of_atoms": 0.222, "formation_energy_eV_per_atom": -2.126, "structure_is_from": "the Materials Project"}, {"formula": "TlCl", "space_group": "Pm-3m", "share_of_atoms": 0.222, "formation_energy_eV_per_atom": -1.214, "structure_is_from": "the Materials Project"}], "energy_above_that_mixture_meV_per_atom": 21}, "structure": {"cell": {"a": 4.001, "b": 17.918, "c": 13.003}, "sites": [["Li", "4a", 0, 0.0563, 0], ["Tl", "4a", 0, 0.3694, 0.1357], ["Tl", "4a", 0, 0.3956, 0.7636], ["Cd", "4a", 0, 0.2921, 0.4271], ["Cl", "4a", 0, 0.0028, 0.6563], ["Cl", "4a", 0, 0.1492, 0.4457], ["Cl", "4a", 0, 0.187, 0.0633], ["Cl", "4a", 0, 0.2164, 0.7938], ["Cl", "4a", 0, 0.44, 0.4048]], "relaxed_in": "r²SCAN+rVV10", "before_relaxation": {"source": "a calculated one from the Alexandria database", "space_group": "Cmc2_1", "cell": {"a": 4.085, "b": 18.183, "c": 13.639}, "sites": [["Li", "4a", 0, 0.0613, 0], ["Tl", "4a", 0, 0.3704, 0.1267], ["Tl", "4a", 0, 0.3996, 0.7671], ["Cd", "4a", 0, 0.2919, 0.4177], ["Cl", "4a", 0, 0.0002, 0.6502], ["Cl", "4a", 0, 0.1497, 0.4401], ["Cl", "4a", 0, 0.1906, 0.0493], ["Cl", "4a", 0, 0.2161, 0.7882], ["Cl", "4a", 0, 0.4392, 0.4078]]}}, "notes_on_the_results": {"notes": ["Through its 4 Cl, Li shares edges with 2 Tl and 2 Cd, and corners with 2 Li (Li–Cl–Li 116°) and 5 Tl. Through its 7 Cl, Tl1 shares faces with 2 Tl, edges with 4 Tl and 3 Cd, and corners with 3 Li, 4 Tl and 2 Cd. Through its 8 Cl, Tl2 shares faces with 2 Tl, edges with 2 Li, 4 Tl and 3 Cd, and corners with 2 Li, 4 Tl and 3 Cd. Through its 6 Cl, Cd shares edges with 2 Li, 6 Tl and 2 Cd, and corners with 5 Tl.", "No moments survive from a start with parallel spins.", "The band gap is indirect, from the zone-boundary point k = (0, 1, 0) to Γ. The least direct gap lies at Γ. Here k is in the reciprocal axes of the conventional cell."], "on_the_method": {"known_error": "On compounds with a large volume per atom in our tests, it missed measured formation enthalpies by 0.06 eV per atom and volumes by 1.7% on average. Its competing phases and elements may have used any of our builds. Put on one zero, their energies agreed within 0.13 meV per atom in nine of ten, but about one magnetic run in fifty ended in another state."}}, "run_times": {"relaxation_and_ground_state": ["The learned potential PET-MAD, first guess at the structure, which DFT may not use (18 atoms): 23 s on 4 vCPUs (AMD EPYC).", "Our DFT code, r²SCAN+rVV10 single point, 2 runs (18 atoms, 20 k-points): 24 s (spin-polarised) and 39 s on 4 vCPUs (Intel Xeon).", "Our DFT code, r²SCAN+rVV10 relaxation, 2 runs (18 atoms): 16 s (20 k-points, 8 steps) and 21 s (120 k-points, 2 steps) on 16 vCPUs (Intel Xeon).", "Our DFT code, r²SCAN+rVV10 single point with band energies (18 atoms, 20 k-points, bands at 48 k-points): 20 s on 16 vCPUs (Intel Xeon).", "Our DFT code, r²SCAN+rVV10 single point with band energies (18 atoms, 20 k-points, bands at 8 k-points): 24 s on 4 vCPUs (Intel Xeon).", "Our DFT code, r²SCAN+rVV10+SOC single point with band energies (18 atoms, 20 k-points, bands at 9 k-points): 50 s on 16 vCPUs (Intel Xeon).", "Together these used 36 vCPU-minutes."]}}